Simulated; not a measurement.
{"formula": "Pd3VTe4", "space_group": "P-43m", "property": "relaxed structure and formation energy", "method": {"name": "r²SCAN+rVV10", "program": "our DFT code", "known_error": "On compounds with a large volume per atom in our tests, it missed measured formation enthalpies by 0.06 eV per atom and volumes by 1.7% on average. Its competing phases and elements may have used any of our builds. Put on one zero, their energies agreed within 0.13 meV per atom in nine of ten, but about one magnetic run in fifty ended in another state."}, "notes": ["A learned potential took the relaxation's first steps, and DFT finished it. No distortion of lower symmetry was looked for, except any that an order of spins or orbitals brings, so the crystal may be unstable against one.", "The values with spin–orbit coupling rest on a further run, with no atom moved and the spins started along c. All the others leave it out. In our tests on six compounds, our DFT code and VASP differed by 0.01 eV per atom on average in the coupling's effect on the formation energy.", "The hull is built from a list of measured and predicted phases of these elements, in the same method. Most of those were relaxed by a learned potential and then loosely by DFT, which in a few left the potential's cell as it was.", "In our tests the cohesive energies of 22 transition metals missed by 0.4 eV per atom on average, and a compound carries its elements' errors in proportion.", "The states at the Fermi level are averaged over about 0.1 eV.", "The formation energy is relative to fcc Pd (ferromagnetic in r²SCAN+rVV10, unlike the real metal; the moments lower that metal by about 10 meV per Pd atom), bcc V and trigonal Te.", "Our list of phases has no other structure of this formula, so none was compared.", "r²SCAN+rVV10 can give a metal moments that are too large, or that the real one lacks, and can choose the wrong order."], "values": {"formation_energy_eV_per_atom": -0.311, "energy_above_hull_meV_per_atom": 137, "cohesive_energy_eV_per_atom": 3.85, "band_gap_eV": 0.0, "states_at_fermi_level_per_eV_per_atom": 0.69, "unenhanced_sommerfeld_coefficient_mJ_per_K2_per_mol_of_atoms": 1.64, "density_g_per_cm3": 6.91, "volume_Å3_per_atom": 26.45, "magnetic_order": "ferromagnetic", "kind_of_order_is_decided_in_this_method": true, "net_moment_μB_per_formula_unit": 1.62, "formation_energy_with_spin_orbit_eV_per_atom": -0.301, "band_gap_with_spin_orbit_eV": 0.0, "states_at_fermi_level_with_spin_orbit_per_eV_per_atom": 0.69, "dimensions_of_bonding": 3, "is_polar": false, "nearest_neighbours_Å": {"Pd–Te": 2.6, "V–Te": 2.64}, "neighbours": {"Pd": "4 Te at 2.60 Å and 2 V at 2.98 Å [PdTe₄ tetrahedron]", "V": "4 Te at 2.64 Å and 6 Pd at 2.98 Å [VTe₄ tetrahedron]", "Te": "3 Pd at 2.60 Å and 1 V at 2.64 Å"}, "lowest_mixture_of_other_formulas": [{"formula": "Pd3Te2", "space_group": "R32", "share_of_atoms": 0.625, "formation_energy_eV_per_atom": -0.389, "structure_is_from": "OQMD"}, {"formula": "VTe2", "space_group": "Pa-3", "share_of_atoms": 0.375, "formation_energy_eV_per_atom": -0.547, "structure_is_by_analogy": true}], "energy_above_that_mixture_meV_per_atom": 137}, "structure": {"cell": {"a": 5.959}, "sites": [["Pd", "3c", 0, 0.5, 0.5], ["V", "1b", 0.5, 0.5, 0.5], ["Te", "4e", 0.2446, 0.2446, 0.2446]], "relaxed_in": "r²SCAN+rVV10", "before_relaxation": {"source": "a calculated one, made by putting other elements into a structure from the Materials Project or the Crystallography Open Database and relaxing it with the learned potential PET-OMat", "space_group": "P-43m", "cell": {"a": 6.164}, "sites": [["Pd", "3c", 0, 0.5, 0.5], ["V", "1b", 0.5, 0.5, 0.5], ["Te", "4e", 0.2585, 0.2585, 0.2585]]}}, "notes_on_the_results": {"notes": ["Through its 4 Te, Pd shares edges with 2 V, and corners with 8 Pd (Pd–Te–Pd 108°). Through its 4 Te, V shares edges with 6 Pd."]}, "run_times": {"relaxation_and_ground_state": ["Our DFT code, r²SCAN+rVV10 single point, 9 runs (8 atoms): from 11 s (256 k-points, light settings) to 34 s (500 k-points, spin-polarised) on 4 vCPUs (AMD EPYC), summing to 2.6 min.", "Our DFT code, r²SCAN+rVV10 single point, 7 runs (spin-polarised): from 14 s (16 atoms, 128 k-points, light settings) to 2.4 min (32 atoms, 256 k-points) on 16 vCPUs (AMD EPYC), summing to 5.7 min.", "Our DFT code, r²SCAN+rVV10 relaxation, 3 runs (8 atoms, spin-polarised): from 24 s (256 k-points, 6 steps) to 59 s (500 k-points, 7 steps) on 16 vCPUs (AMD EPYC), summing to 1.9 min.", "Our DFT code, r²SCAN+rVV10 single point with band energies (8 atoms, 500 k-points, bands at 125 k-points, spin-polarised): 33 s on 16 vCPUs (AMD EPYC).", "Our DFT code, r²SCAN+rVV10 single point with density of states (8 atoms, 108 k-points, 864-point k-mesh for the density of states, spin-polarised): 17 s on 16 vCPUs (AMD EPYC).", "Our DFT code, r²SCAN+rVV10+SOC single point with density of states, 2 runs (8 atoms, 108 k-points, 864-point k-mesh for the density of states): 7.4 to 9.7 min each on 16 vCPUs (AMD EPYC).", "Together these used 7.0 vCPU-hours."]}}